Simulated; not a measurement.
{"material": "amorphous Hf₀.₉Ti₀.₁O₂ on SiGe", "family": "amorphous insulators on silicon, germanium and other cubic channels", "design": {"channel": "SiGe", "host": "Hf", "guest": "Ti", "share": 0.1, "nitrogen": 0}, "what": "one periodic stack of amorphous Hf₀.₉Ti₀.₁O₂ and SiGe(001), with two interfaces", "formula": "Hf35Ti4Ge44O94Si44", "method": "A stack is periodic, with two abrupt interfaces on SiGe(001), and has no native oxide, interlayer, hydrogen or fixed charge. The insulator has just enough extra anions to take the electrons of the faces' cut bonds. The channel is an unstrained, ordered cell of eight atoms, and not a random alloy. The insulator was melted and quenched between the faces by the learned potential PET-MAD, with every mass set to 25 u, under restraints that keep the channel whole, its back bonds free of anions, the anions apart and the film unpolarised. Then r²SCAN relaxed it for up to about eight steps at one k-point, with the channel's inner planes held, and lined up the two sides by the potentials at their atoms. The insulator's edges are medians over 6 cells of the glass alone, which PET-MAD quenched and r²SCAN relaxed. They are from PBE0 with 1/ε∞ of exact exchange, in one snapshot of PET-MAD's zero-point and 300 K vibrations. The channel's edges are HSE06's at r²SCAN's lattice, with the valence edge raised as spin–orbit coupling raises r²SCAN's. The code is our DFT code, but for the channel's lattice and spin–orbit shift and the glass's ε∞, which are VASP's.", "check_against_measurements": {"summary": "This method failed its check, against internal photoemission from one group on 12 channels and photoemission from seven groups on silicon. Between channels, a change in the insulator's conduction edge over the channel's valence edge was 0.68 eV off (root mean square), where 0.5 was allowed and predicting no change gives 0.70. A change of insulator was 0.69 eV off for electrons, against 0.64, and 0.87 for holes, against 0.92. Without silica, both were about twice as far off as predicting no change. Against internal photoemission, the conduction edges of insulators other than silica lay 0.5 eV too low on silicon, on average, and 0.5 eV too high on germanium. Barriers for holes were 0.7 eV too high on average, and Al₂O₃'s and HfO₂'s on silicon 0.9 to 2.3 eV too high. Nine of the alloy channels weren't compared, SiGe among them. The channel's gap, which the barrier for electrons subtracts, is unchecked, as are the density, the permittivity and the bonds.", "properties": {}}, "caveats": ["The potential feels no long-range field, and it sets where the ions near the interface end up, and so the interface's dipole. Melting eight pairs again in r²SCAN moved their mean barriers by up to 0.7 eV, and the standard errors leave that out.", "A stack has a gap if r²SCAN gives it over 0.3 eV at its one k-point. The others are averaged in, and the mean is unsound if they are the majority.", "By our own rule, a cell is partly crystallised if its cations' strongest Bragg peak is over half a perfect crystal's. Glassy ones have 0.15 to 0.4 of it, and some lie between.", "The hybrid's gaps of these glasses can miss those of real films by about 2 eV either way. Silica's is 9.9 eV against a measured 8.9 (Afanas'ev and Stesmans, 2000)."], "this_stack": {"electron_barrier_ev": 1.896, "hole_barrier_ev": 3.046, "r2scan_gap_at_one_k_point_ev": 1.135}, "mean_of_all_stacks": {"electron_barrier_ev": 1.867, "hole_barrier_ev": 3.077, "percent_with_a_gap": 100.0}, "partly_crystallised": false, "strongest_bragg_peak_of_the_cations": 0.282, "mean_atom_of_the_channel_faces": {"bonds_to_insulator_anions": 2.0, "bonds_to_insulator_cations": 0.0, "bonds_along_the_face": 0.0, "share_with_under_four_bonds": 0.0}, "largest_force_left_ev_angstrom": 0.259, "quench_ps": 13.8, "structure_from_learned_potential": {"lattice_angstrom": [[11.106, 0.0, 0.0], [0.0, 11.106, 0.0], [0.0, 0.0, 30.567]], "sites_fractional": [["Si", 0.9772, 0.97, 0.4531], ["Ge", 0.2679, 0.2701, 0.4516], ["Si", 0.0258, 0.504, 0.4589], ["Ge", 0.2273, 0.7266, 0.4561], ["Si", 0.5242, 0.0028, 0.4515], ["Ge", 0.7251, 0.2169, 0.4606], ["Si", 0.4804, 0.4711, 0.4534], ["Ge", 0.7575, 0.7636, 0.4444], ["Si", 0.1231, 0.3778, 0.4076], ["Ge", 0.3815, 0.1186, 0.4103], ["Si", 0.1148, 0.865, 0.4087], ["Ge", 0.3803, 0.6209, 0.4106], ["Si", 0.6187, 0.3624, 0.4109], ["Ge", 0.8796, 0.1232, 0.4116], ["Si", 0.6216, 0.8793, 0.4013], ["Ge", 0.885, 0.6096, 0.4108], ["Si", 0.0018, 0.249, 0.3648], ["Ge", 0.2442, 0.9973, 0.3658], ["Si", 0.9981, 0.7424, 0.363], ["Ge", 0.2479, 0.5031, 0.3632], ["Si", 0.5006, 0.2442, 0.3634], ["Ge", 0.7527, 0.0064, 0.3618], ["Si", 0.4987, 0.7463, 0.3629], ["Ge", 0.7441, 0.4943, 0.3659], ["Si", 0.1223, 0.125, 0.3179], ["Ge", 0.3778, 0.375, 0.3179], ["Si", 0.1223, 0.625, 0.3179], ["Ge", 0.3778, 0.875, 0.3179], ["Si", 0.6223, 0.125, 0.3179], ["Ge", 0.8778, 0.375, 0.3179], ["Si", 0.6223, 0.625, 0.3179], ["Ge", 0.8778, 0.875, 0.3179], ["Si", 0.0027, 0.0, 0.2725], ["Ge", 0.2472, 0.25, 0.2725], ["Si", 0.0027, 0.5, 0.2725], ["Ge", 0.2472, 0.75, 0.2725], ["Si", 0.5027, 0.0, 0.2725], ["Ge", 0.7472, 0.25, 0.2725], ["Si", 0.5027, 0.5, 0.2725], ["Ge", 0.7472, 0.75, 0.2725], ["Si", 0.1223, 0.375, 0.2271], ["Ge", 0.3778, 0.125, 0.2271], ["Si", 0.1223, 0.875, 0.2271], ["Ge", 0.3778, 0.625, 0.2271], ["Si", 0.6223, 0.375, 0.2271], ["Ge", 0.8778, 0.125, 0.2271], ["Si", 0.6223, 0.875, 0.2271], ["Ge", 0.8778, 0.625, 0.2271], ["Si", 0.0027, 0.25, 0.1817], ["Ge", 0.2472, 0.0, 0.1817], ["Si", 0.0027, 0.75, 0.1817], ["Ge", 0.2472, 0.5, 0.1817], ["Si", 0.5027, 0.25, 0.1817], ["Ge", 0.7472, 0.0, 0.1817], ["Si", 0.5027, 0.75, 0.1817], ["Ge", 0.7472, 0.5, 0.1817], ["Si", 0.1223, 0.125, 0.1363], ["Ge", 0.3778, 0.375, 0.1363], ["Si", 0.1223, 0.625, 0.1363], ["Ge", 0.3778, 0.875, 0.1363], ["Si", 0.6223, 0.125, 0.1363], ["Ge", 0.8778, 0.375, 0.1363], ["Si", 0.6223, 0.625, 0.1363], ["Ge", 0.8778, 0.875, 0.1363], ["Si", 0.0059, 0.9995, 0.09], ["Ge", 0.2443, 0.2524, 0.0886], ["Si", 0.0052, 0.5007, 0.0892], ["Ge", 0.2515, 0.7451, 0.0888], ["Si", 0.5004, 0.0009, 0.0946], ["Ge", 0.7457, 0.2533, 0.0915], ["Si", 0.5022, 0.5021, 0.0878], ["Ge", 0.7496, 0.7462, 0.0899], ["Si", 0.1193, 0.3754, 0.0403], ["Ge", 0.385, 0.1256, 0.0489], ["Si", 0.1256, 0.8734, 0.0441], ["Ge", 0.3837, 0.626, 0.0381], ["Si", 0.6249, 0.3769, 0.0436], ["Ge", 0.884, 0.134, 0.0483], ["Si", 0.6147, 0.8753, 0.0508], ["Ge", 0.8861, 0.6293, 0.0429], ["Si", 0.9688, 0.2743, 0.9978], ["Ge", 0.2738, 0.9874, 0.0023], ["Si", 0.0303, 0.7321, 0.997], ["Ge", 0.2348, 0.5149, 0.9911], ["Si", 0.5304, 0.2202, 0.0043], ["Ge", 0.7351, 0.015, 0.0113], ["Si", 0.4851, 0.7864, 0.9983], ["Ge", 0.7687, 0.4899, 0.9982], ["O", 0.2263, 0.0493, 0.9521], ["O", 0.8267, 0.7991, 0.8789], ["O", 0.1031, 0.6582, 0.7444], ["O", 0.3164, 0.408, 0.8527], ["O", 0.7957, 0.0055, 0.5529], ["O", 0.0429, 0.0174, 0.4959], ["O", 0.0924, 0.7632, 0.6314], ["Hf", 0.8214, 0.8393, 0.5386], ["Hf", 0.1116, 0.1174, 0.912], ["O", 0.7464, 0.3071, 0.6003], ["Hf", 0.4124, 0.3699, 0.9153], ["O", 0.0215, 0.9722, 0.8902], ["Hf", 0.4195, 0.8755, 0.5467], ["O", 0.8783, 0.3046, 0.7745], ["O", 0.5018, 0.7194, 0.5702], ["O", 0.2027, 0.2213, 0.4997], ["Hf", 0.0908, 0.5705, 0.6346], ["O", 0.2105, 0.1854, 0.6005], ["O", 0.3815, 0.8795, 0.9821], ["Ti", 0.7989, 0.4757, 0.7855], ["Hf", 0.5144, 0.1735, 0.7555], ["Hf", 0.5578, 0.3498, 0.6211], ["Hf", 0.8741, 0.3646, 0.551], ["Hf", 0.5129, 0.8311, 0.7209], ["O", 0.407, 0.9145, 0.8469], ["O", 0.2795, 0.4599, 0.7377], ["O", 0.2728, 0.6377, 0.6643], ["O", 0.5531, 0.5361, 0.4919], ["O", 0.6184, 0.0974, 0.4744], ["O", 0.6816, 0.1196, 0.7323], ["O", 0.1747, 0.4094, 0.6495], ["O", 0.1374, 0.9469, 0.6806], ["O", 0.2479, 0.4722, 0.9324], ["O", 0.4714, 0.6445, 0.7325], ["Hf", 0.0545, 0.0072, 0.8169], ["Ti", 0.023, 0.951, 0.6382], ["Hf", 0.1358, 0.767, 0.5616], ["Ti", 0.9951, 0.3395, 0.8306], ["Hf", 0.4608, 0.6303, 0.6322], ["O", 0.1897, 0.0789, 0.8497], ["O", 0.3492, 0.1995, 0.7263], ["O", 0.9648, 0.4282, 0.4973], ["O", 0.9, 0.603, 0.6543], ["O", 0.9379, 0.1405, 0.8276], ["O", 0.5274, 0.9964, 0.5764], ["Hf", 0.7718, 0.7326, 0.6515], ["Hf", 0.235, 0.5609, 0.8714], ["O", 0.1564, 0.2038, 0.6904], ["Hf", 0.7838, 0.1182, 0.7899], ["O", 0.8602, 0.645, 0.7952], ["O", 0.4494, 0.4689, 0.6667], ["O", 0.8743, 0.3753, 0.9814], ["O", 0.1252, 0.6302, 0.9813], ["Hf", 0.6863, 0.8608, 0.9184], ["O", 0.014, 0.8334, 0.8195], ["Hf", 0.1343, 0.1101, 0.5428], ["O", 0.691, 0.094, 0.637], ["O", 0.7803, 0.9326, 0.9646], ["O", 0.9673, 0.4196, 0.611], ["O", 0.3112, 0.8308, 0.724], ["O", 0.117, 0.2846, 0.7872], ["O", 0.1015, 0.2793, 0.8744], ["O", 0.4701, 0.9067, 0.4851], ["O", 0.2993, 0.8087, 0.5926], ["Hf", 0.481, 0.0756, 0.8575], ["O", 0.7035, 0.7419, 0.5003], ["Hf", 0.7416, 0.7773, 0.8168], ["O", 0.6478, 0.513, 0.7884], ["O", 0.948, 0.3144, 0.687], ["O", 0.2872, 0.667, 0.808], ["Hf", 0.0433, 0.6599, 0.8035], ["O", 0.9023, 0.0748, 0.7376], ["Hf", 0.6319, 0.6068, 0.5434], ["O", 0.7295, 0.5586, 0.9483], ["Ti", 0.9917, 0.8102, 0.8927], ["Hf", 0.3853, 0.114, 0.6018], ["Hf", 0.2832, 0.6337, 0.7393], ["O", 0.1409, 0.5918, 0.576], ["O", 0.1224, 0.6081, 0.4721], ["O", 0.0907, 0.4963, 0.8284], ["O", 0.5367, 0.5023, 0.5883], ["O", 0.7427, 0.7462, 0.5885], ["O", 0.6146, 0.7301, 0.8664], ["Hf", 0.7818, 0.0286, 0.6849], ["Hf", 0.3108, 0.3469, 0.6894], ["O", 0.7788, 0.515, 0.5518], ["O", 0.0123, 0.1972, 0.9564], ["O", 0.5784, 0.7917, 0.786], ["O", 0.4703, 0.5052, 0.9577], ["O", 0.6319, 0.1236, 0.9888], ["O", 0.3038, 0.0252, 0.5497], ["Hf", 0.679, 0.126, 0.5736], ["O", 0.3737, 0.1987, 0.8858], ["O", 0.3765, 0.3802, 0.4703], ["O", 0.3955, 0.644, 0.8836], ["O", 0.5664, 0.7581, 0.9539], ["O", 0.4592, 0.7946, 0.6586], ["O", 0.9565, 0.0997, 0.6488], ["O", 0.861, 0.882, 0.4677], ["O", 0.9746, 0.7627, 0.5367], ["O", 0.1359, 0.0543, 0.7613], ["Hf", 0.275, 0.0389, 0.7163], ["O", 0.7863, 0.4975, 0.7234], ["O", 0.5221, 0.2254, 0.5733], ["O", 0.5208, 0.3465, 0.7429], ["O", 0.6116, 0.9972, 0.8928], ["O", 0.9849, 0.7889, 0.9508], ["O", 0.6626, 0.3732, 0.6739], ["O", 0.8646, 0.43, 0.8411], ["Hf", 0.0632, 0.2594, 0.6307], ["O", 0.9998, 0.2228, 0.567], ["Hf", 0.831, 0.4256, 0.6614], ["Hf", 0.4439, 0.7512, 0.833], ["Hf", 0.5901, 0.4962, 0.7211], ["O", 0.3899, 0.151, 0.8045], ["O", 0.5543, 0.4275, 0.8841], ["O", 0.4594, 1.0, 0.7352], ["Hf", 0.2565, 0.2481, 0.8308], ["O", 0.6299, 0.623, 0.6632], ["O", 0.4534, 0.2591, 0.963], ["O", 0.7836, 0.9423, 0.8026], ["O", 0.341, 0.007, 0.6533], ["O", 0.7604, 0.2473, 0.5167], ["O", 0.0986, 0.6895, 0.8754], ["O", 0.4194, 0.2514, 0.6457], ["O", 0.2583, 0.783, 0.5098], ["Hf", 0.0229, 0.2105, 0.7364], ["Hf", 0.5757, 0.5787, 0.9162], ["O", 0.6152, 0.1455, 0.8152], ["Hf", 0.2643, 0.8256, 0.6562], ["O", 0.6849, 0.8636, 0.6962], ["O", 0.0801, 0.9533, 0.5823], ["O", 0.8767, 0.8832, 0.6544]]}, "structure_after_r2scan": {"lattice_angstrom": [[11.106, 0.0, 0.0], [0.0, 11.106, 0.0], [0.0, 0.0, 30.567]], "sites_fractional": [["Si", 0.9773, 0.972, 0.4517], ["Ge", 0.2673, 0.2744, 0.4512], ["Si", 0.0264, 0.507, 0.4572], ["Ge", 0.2256, 0.7274, 0.4543], ["Si", 0.5256, 0.0059, 0.4513], ["Ge", 0.7227, 0.2194, 0.4605], ["Si", 0.478, 0.473, 0.4525], ["Ge", 0.7567, 0.768, 0.4431], ["Si", 0.124, 0.3789, 0.4072], ["Ge", 0.3802, 0.1215, 0.4115], ["Si", 0.1148, 0.8657, 0.4081], ["Ge", 0.3803, 0.6246, 0.4104], ["Si", 0.6172, 0.3635, 0.4109], ["Ge", 0.8794, 0.1273, 0.4121], ["Si", 0.6219, 0.8826, 0.4009], ["Ge", 0.8825, 0.613, 0.4114], ["Si", 0.0022, 0.2507, 0.3642], ["Ge", 0.2455, 0.9981, 0.3654], ["Si", 0.9975, 0.7429, 0.3626], ["Ge", 0.2489, 0.504, 0.3627], ["Si", 0.5, 0.2441, 0.3632], ["Ge", 0.7544, 0.0081, 0.3614], ["Si", 0.4994, 0.7482, 0.3623], ["Ge", 0.7444, 0.4944, 0.3656], ["Si", 0.1223, 0.125, 0.3179], ["Ge", 0.3778, 0.375, 0.3179], ["Si", 0.1223, 0.625, 0.3179], ["Ge", 0.3778, 0.875, 0.3179], ["Si", 0.6223, 0.125, 0.3179], ["Ge", 0.8778, 0.375, 0.3179], ["Si", 0.6223, 0.625, 0.3179], ["Ge", 0.8778, 0.875, 0.3179], ["Si", 0.0027, 0.0, 0.2725], ["Ge", 0.2472, 0.25, 0.2725], ["Si", 0.0027, 0.5, 0.2725], ["Ge", 0.2472, 0.75, 0.2725], ["Si", 0.5027, 0.0, 0.2725], ["Ge", 0.7472, 0.25, 0.2725], ["Si", 0.5027, 0.5, 0.2725], ["Ge", 0.7472, 0.75, 0.2725], ["Si", 0.1223, 0.375, 0.2271], ["Ge", 0.3778, 0.125, 0.2271], ["Si", 0.1223, 0.875, 0.2271], ["Ge", 0.3778, 0.625, 0.2271], ["Si", 0.6223, 0.375, 0.2271], ["Ge", 0.8778, 0.125, 0.2271], ["Si", 0.6223, 0.875, 0.2271], ["Ge", 0.8778, 0.625, 0.2271], ["Si", 0.0027, 0.25, 0.1817], ["Ge", 0.2472, 0.0, 0.1817], ["Si", 0.0027, 0.75, 0.1817], ["Ge", 0.2472, 0.5, 0.1817], ["Si", 0.5027, 0.25, 0.1817], ["Ge", 0.7472, 0.0, 0.1817], ["Si", 0.5027, 0.75, 0.1817], ["Ge", 0.7472, 0.5, 0.1817], ["Si", 0.1223, 0.125, 0.1363], ["Ge", 0.3778, 0.375, 0.1363], ["Si", 0.1223, 0.625, 0.1363], ["Ge", 0.3778, 0.875, 0.1363], ["Si", 0.6223, 0.125, 0.1363], ["Ge", 0.8778, 0.375, 0.1363], ["Si", 0.6223, 0.625, 0.1363], ["Ge", 0.8778, 0.875, 0.1363], ["Si", 0.0043, 0.0003, 0.0903], ["Ge", 0.2444, 0.2522, 0.0901], ["Si", 0.0021, 0.5042, 0.09], ["Ge", 0.251, 0.7465, 0.0889], ["Si", 0.4999, 0.0003, 0.0948], ["Ge", 0.7459, 0.2528, 0.0921], ["Si", 0.5019, 0.5026, 0.0887], ["Ge", 0.7493, 0.748, 0.0902], ["Si", 0.1177, 0.3768, 0.0434], ["Ge", 0.3826, 0.1251, 0.0497], ["Si", 0.1248, 0.8758, 0.0441], ["Ge", 0.3866, 0.6287, 0.0385], ["Si", 0.6247, 0.3776, 0.0448], ["Ge", 0.8818, 0.1324, 0.0478], ["Si", 0.6169, 0.8775, 0.0503], ["Ge", 0.885, 0.6338, 0.0421], ["Si", 0.97, 0.2772, 0.0008], ["Ge", 0.2738, 0.9869, 0.0028], ["Si", 0.0299, 0.738, 0.9961], ["Ge", 0.229, 0.5192, 0.9976], ["Si", 0.5277, 0.2225, 0.0067], ["Ge", 0.7314, 0.0185, 0.0097], ["Si", 0.4873, 0.7895, 0.9987], ["Ge", 0.7694, 0.4888, 0.0002], ["O", 0.224, 0.0463, 0.9523], ["O", 0.8262, 0.7979, 0.8753], ["O", 0.1088, 0.6598, 0.7411], ["O", 0.3102, 0.4172, 0.8603], ["O", 0.7975, 0.0028, 0.5523], ["O", 0.0426, 0.0196, 0.4947], ["O", 0.0925, 0.7684, 0.6306], ["Hf", 0.8225, 0.8379, 0.5364], ["Hf", 0.1104, 0.1224, 0.9136], ["O", 0.75, 0.3376, 0.6019], ["Hf", 0.4153, 0.3737, 0.9185], ["O", 0.0118, 0.9877, 0.8887], ["Hf", 0.4156, 0.8765, 0.5443], ["O", 0.9454, 0.3716, 0.7678], ["O", 0.4999, 0.7235, 0.5698], ["O", 0.2011, 0.227, 0.4997], ["Hf", 0.0874, 0.5759, 0.6338], ["O", 0.2067, 0.1857, 0.6003], ["O", 0.3814, 0.879, 0.9824], ["Ti", 0.8258, 0.4968, 0.7837], ["Hf", 0.5222, 0.1818, 0.7553], ["Hf", 0.5623, 0.3529, 0.6205], ["Hf", 0.8747, 0.3739, 0.5498], ["Hf", 0.5129, 0.84, 0.7201], ["O", 0.3972, 0.921, 0.8482], ["O", 0.2905, 0.4643, 0.7365], ["O", 0.2754, 0.6424, 0.6626], ["O", 0.5491, 0.5382, 0.4915], ["O", 0.6197, 0.0969, 0.4777], ["O", 0.6766, 0.109, 0.7281], ["O", 0.1701, 0.4154, 0.6488], ["O", 0.1425, 0.9585, 0.6767], ["O", 0.2456, 0.4676, 0.9403], ["O", 0.4762, 0.6504, 0.7297], ["Hf", 0.07, 0.021, 0.8163], ["Ti", 0.0251, 0.9533, 0.6352], ["Hf", 0.1361, 0.7678, 0.5598], ["Ti", 0.0112, 0.3634, 0.8287], ["Hf", 0.4648, 0.6339, 0.6323], ["O", 0.1991, 0.0883, 0.8529], ["O", 0.3657, 0.2113, 0.7221], ["O", 0.9672, 0.4306, 0.4961], ["O", 0.8988, 0.6083, 0.6535], ["O", 0.9329, 0.1371, 0.811], ["O", 0.5263, 0.9992, 0.5725], ["Hf", 0.7712, 0.7382, 0.6495], ["Hf", 0.2246, 0.5631, 0.884], ["O", 0.1576, 0.2134, 0.6917], ["Hf", 0.7791, 0.0701, 0.783], ["O", 0.891, 0.6477, 0.7982], ["O", 0.4544, 0.4713, 0.6678], ["O", 0.874, 0.3749, 0.9831], ["O", 0.1271, 0.637, 0.9803], ["Hf", 0.6879, 0.8607, 0.916], ["O", 0.0378, 0.8475, 0.8199], ["Hf", 0.1318, 0.1138, 0.5413], ["O", 0.6906, 0.111, 0.6301], ["O", 0.7757, 0.9386, 0.9621], ["O", 0.9686, 0.4268, 0.6093], ["O", 0.313, 0.8366, 0.721], ["O", 0.1352, 0.279, 0.7901], ["O", 0.0972, 0.2839, 0.8749], ["O", 0.469, 0.9064, 0.4832], ["O", 0.2969, 0.8158, 0.5907], ["Hf", 0.4836, 0.0759, 0.8559], ["O", 0.7, 0.7459, 0.4986], ["Hf", 0.7247, 0.7422, 0.814], ["O", 0.6748, 0.5754, 0.7871], ["O", 0.9417, 0.3113, 0.6837], ["O", 0.2798, 0.6871, 0.8032], ["Hf", 0.0761, 0.6779, 0.8028], ["O", 0.8969, 0.0892, 0.729], ["Hf", 0.6296, 0.6107, 0.5418], ["O", 0.7304, 0.5566, 0.9498], ["Ti", 0.9883, 0.821, 0.891], ["Hf", 0.3836, 0.1209, 0.599], ["Hf", 0.2886, 0.6392, 0.7347], ["O", 0.1416, 0.5947, 0.5757], ["O", 0.1245, 0.6085, 0.4719], ["O", 0.0968, 0.5091, 0.8327], ["O", 0.5408, 0.5067, 0.5886], ["O", 0.7418, 0.7477, 0.5867], ["O", 0.6062, 0.7251, 0.867], ["Hf", 0.7817, 0.0375, 0.6769], ["Hf", 0.308, 0.3544, 0.6863], ["O", 0.7798, 0.5238, 0.5463], ["O", 0.019, 0.2024, 0.9596], ["O", 0.5602, 0.7981, 0.7873], ["O", 0.4705, 0.5127, 0.9591], ["O", 0.6282, 0.1287, 0.9883], ["O", 0.3027, 0.0297, 0.5477], ["Hf", 0.6697, 0.1195, 0.5654], ["O", 0.3898, 0.2037, 0.8869], ["O", 0.374, 0.3843, 0.4708], ["O", 0.3797, 0.6508, 0.8854], ["O", 0.5684, 0.7615, 0.9542], ["O", 0.4602, 0.7995, 0.6572], ["O", 0.9561, 0.1018, 0.643], ["O", 0.8609, 0.8847, 0.4669], ["O", 0.9756, 0.7618, 0.5346], ["O", 0.142, 0.0568, 0.7591], ["Hf", 0.2802, 0.0511, 0.7137], ["O", 0.7857, 0.4993, 0.7221], ["O", 0.5232, 0.2316, 0.5714], ["O", 0.5533, 0.3576, 0.7547], ["O", 0.6125, 0.9963, 0.891], ["O", 0.9829, 0.7967, 0.95], ["O", 0.6594, 0.3719, 0.6758], ["O", 0.8588, 0.4222, 0.8376], ["Hf", 0.0592, 0.2634, 0.6288], ["O", 0.9988, 0.2293, 0.5655], ["Hf", 0.8277, 0.4279, 0.6592], ["Hf", 0.4305, 0.7577, 0.8342], ["Hf", 0.5958, 0.5018, 0.7218], ["O", 0.3969, 0.1661, 0.8043], ["O", 0.5551, 0.4318, 0.8859], ["O", 0.4554, 0.0061, 0.7366], ["Hf", 0.2656, 0.2563, 0.8345], ["O", 0.6338, 0.6253, 0.662], ["O", 0.4424, 0.2655, 0.968], ["O", 0.7836, 0.8996, 0.7909], ["O", 0.3482, 0.0148, 0.6513], ["O", 0.7582, 0.251, 0.5175], ["O", 0.1001, 0.7008, 0.8783], ["O", 0.4123, 0.2621, 0.641], ["O", 0.2581, 0.7846, 0.5083], ["Hf", 0.0235, 0.2213, 0.7375], ["Hf", 0.5789, 0.5818, 0.918], ["O", 0.6215, 0.1218, 0.8117], ["Hf", 0.267, 0.833, 0.6542], ["O", 0.6815, 0.8711, 0.6918], ["O", 0.0807, 0.9539, 0.5793], ["O", 0.8763, 0.8884, 0.6517]]}, "definitions": "The barrier for holes is the channel's valence edge less the insulator's, and that for electrons is the insulator's conduction edge less the channel's. By our own rule, the glass's valence edge passes over one filled level for every 20 anions, which in oxides usually puts it 0.2 to 0.7 eV under the highest, and with nitrogen can put it further. Its conduction edge passes over up to as many empty levels that are spread over fewer than ten atoms.", "run_times": ["r²SCAN and HSE06 on the channel's crystal in our DFT code (8 atoms): 40 s on 16 vCPUs (AMD EPYC).", "melt, quench and vibrations of the glass with PET-MAD, 6 runs (99 atoms): 1,401 to 1,451 s each on 4 vCPUs (AMD EPYC).", "r²SCAN relaxation of the glass in our DFT code, 6 runs (99 atoms): 182 to 562 s each on 16 vCPUs (AMD EPYC).", "levels of the glass in our DFT code, once with HSE06 and twice with dielectric-dependent PBE0, 6 runs (99 atoms): 435 to 839 s each on 16 vCPUs (AMD EPYC, Intel Xeon).", "melt and quench of the insulator on the channel with PET-MAD, 10 runs (221 atoms): 618 to 2,094 s each on 16 vCPUs (AMD EPYC, Intel Xeon).", "r²SCAN relaxation of the stack in our DFT code, 10 runs (221 atoms): 302 to 654 s each on 16 vCPUs (Intel Xeon)."]}